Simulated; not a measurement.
{"formula": "Y2Rh3Al9", "space_group": "Cmcm", "property": "Bader charges", "method": {"name": "r²SCAN, with Bader's analysis of the density", "program": "our DFT code", "known_error": "In our tests on over 100 crystals, our DFT code's and VASP's mean charges of an element differed by 0.01 e in the median, and by about 0.3 e at most, in perchlorates, where our DFT code's match a calculation with all the electrons."}, "notes": ["Sites are numbered by element in the order of the structure's list, and are given only where an element's atoms differ by 0.05 e or more.", "A Bader charge is not an oxidation state: in a salt it's usually smaller, and in an alloy it also counts how the atoms share the space.", "Our own script averages the atoms' charges, and gives any maximum of the density on a bond between two like atoms of a non-metal or metalloid to those atoms.", "Electrons between the atoms, as in an electride, count as an atom's unless the density has a maximum there."], "values": {"mean_charges_e": {"Y": 1.53, "Rh": -4.27, "Al": 1.08}, "charges_of_unlike_sites_e": {"Al1": 0.78, "Al2": 1.3, "Al3": 0.83, "Al4": 1.18}, "mean_basin_volumes_Å3": {"Y": 15.5, "Rh": 34.1, "Al": 10.9}}, "structure": {"cell": {"a": 12.96, "b": 7.582, "c": 9.431}, "sites": [["Y", "8g", 0.161, 0.167, 0.25], ["Rh", "4a", 0, 0, 0], ["Rh", "8e", 0.3279, 0, 0], ["Al", "4c", 0, 0.87, 0.25], ["Al", "8f", 0, 0.3333, 0.0463], ["Al", "8g", 0.1048, 0.5553, 0.25], ["Al", "16h", 0.1672, 0.1685, 0.5742]], "relaxed_in": "r²SCAN", "starting_structure": "a calculated one from the Materials Project"}, "ground_state": {"method": "r²SCAN", "program": "our DFT code", "energy_above_hull_meV_per_atom": 0, "magnetic_order": "none"}, "run_times": {"this_property": ["Our DFT code, r²SCAN single point with Bader charges (28 atoms, 192 k-points): 37 s on 16 vCPUs (AMD EPYC)."]}}